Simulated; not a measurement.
{"step": "Si–H–Si → Si–Si + H on a nearby anion, in a cell of charge +1", "site": "a vacancy of O", "place": "5.9 Å into the amorphous SiO₂ from interface 2, amorphous InGaZnO₄ over amorphous SiO₂", "stack": "amorphous SiO₂ on amorphous InGaZnO₄", "series": ["the reactions of one O vacancy (at O96, a vacancy of O) in a stack of amorphous SiO₂ on amorphous InGaZnO₄, by the reagent", "the step Si–H–Si → Si–Si + H on a nearby anion, in a cell of charge +1, at the O vacancy of amorphous SiO₂ in a stack of amorphous SiO₂ on amorphous InGaZnO₄, by its depth at interface 2, amorphous InGaZnO₄ over amorphous SiO₂"], "model": "The clean cell has 245 atoms and is 11.0 × 11.0 Å in the plane. It repeats 14 Å of amorphous InGaZnO₄ and 12 Å of amorphous SiO₂, with no vacuum. The periodic stack has 14 Å of amorphous InGaZnO₄ and 12 Å of amorphous SiO₂, with two abrupt interfaces and no hydrogen. Both glasses were melted and quenched together, with walls to keep their cations from mixing, on the learned potential NEP89, and then annealed on the learned potential PET-MAD, while a restraint kept the layers from polarising along the normal. This one was chosen from 8 that r²SCAN relaxed, by their energies, gaps, built-in fields and odd coordinations. r²SCAN aged it by keeping whichever of 644 local disturbances lowered it, and relaxed its atoms and its period at a fixed area. The disorder of so small a cell leaves a built-in field of about 0.6 V/nm in the amorphous SiO₂, in r²SCAN. It is one model of many possible local structures.", "method": "Plane-wave PAW DFT in our DFT code, with waves that fade out about a cutoff of 510 eV and end at 561, the one k-point (¼, ¼, ¼) and 0.01 eV of Gaussian smearing. A model of springs sketched routes for this step, with its possible partners and the sides from which they meet. A learned potential followed those, and proposed 4 routes. The meta-GGA r²SCAN took a single point at each one's top, and relaxed the ends of each, with all atoms free in a fixed lattice. It ran a climbing-image nudged elastic band of five inner images on 2 of them, and the one with about the lowest top is given, with a preference for the named bonds and for low ends. The screened hybrid HSE06 then relaxed that route's ends and band again. The values in the double range-separated hybrid HISS are single points on HSE06's structures. A charge's periodic images are removed by this study's own solution of Komsa and Pasquarello's model for layered dielectrics. A band edge is the bulk's in the same functional, lined up by the potential in its layer. Every functional's start, top and end were solved with a search for lower electronic states. This is one step at one site of one model, and another mechanism can be lower. The energies have no vibrations, tunnelling or temperature.", "known_errors": "Against 10 measured activation energies of H₂'s reaction with dangling bonds and of the H's loss, with zero-point terms, HSE06 was 0.35 eV off on average (16% of their size). That missed our marks, but beat predicting no change between like cases. The others' mean misses were: HISS 0.36 eV (17%), r²SCAN 0.39 eV (18%). At the Si and Ge of a channel, its barriers counted from H₂ in the gas were on average 0.33 eV too low (21%), and its energies to free an H atom 0.48 eV too high (18%). Some of the measured barriers count from H₂ dissolved in the oxide, which could move that first error by 0.1 eV (6%) either way. Those are all in Si, SiGe, SiC or SiO₂, and no other material's, passivant's or step's energy was checked. In 162 cases drawn at random, a wider search from another seed found a top over 0.1 eV lower in r²SCAN for 11, by up to 1.05 eV (65% of its barrier). In 124 cases, VASP's r²SCAN barrier on the same structures differed by 0.01 eV on average (0.9%).", "conventions": "The reaction energy is the end's less the start's. Each is this route's own local minimum, with the reactants or the products side by side, and their lowest form can lie well under it. Atoms keep their numbers in the clean stack, but for added ones and the site's own H, which follow those, and z runs across the layers. Each near atom is given in one periodic image, so a bond may cross the cell's edge. An IAO charge is an atom's charge in our DFT code's intrinsic atomic orbitals. This thin cell's gap is wider than the bulk's, so it can hold a carrier on atoms that it would leave in a thick layer.", "bonds_in_HSE06": {"broken": ["Si146–H246", "Si173–H246"], "formed": ["O84–H246", "Si146–Si173"]}, "barrier_eV": {"HSE06": 2.22, "HISS": 2.45, "r²SCAN": 2.23}, "reverse_barrier_eV": {"HSE06": 1.92, "HISS": 2.04, "r²SCAN": 1.82}, "reaction_energy_eV": {"HSE06": 0.3, "HISS": 0.41, "r²SCAN": 0.41}, "agreement_of_the_functionals": {"spread_of_the_barrier": "0.23 eV, or 10% of HSE06's barrier", "all_give_the_reaction_energy_one_sign": true}, "paths": {"HSE06": {"distance_along_it_angstrom": [0.0, 0.83, 1.03, 1.65, 2.32, 2.95, 3.59], "uncorrected_energy_eV": [0.0, 0.44, 0.78, 2.22, 0.76, 0.34, 0.29], "lengths_angstrom": {"O84–H246": [2.39, 2.01, 1.88, 1.3, 0.97, 0.97, 0.97], "Si146–Si173": [2.98, 2.85, 2.78, 2.56, 2.39, 2.36, 2.36], "Si146–H246": [1.65, 1.61, 1.65, 2.06, 2.65, 3.09, 3.21], "Si173–H246": [1.56, 1.59, 1.61, 1.68, 2.1, 2.37, 2.4]}}, "r²SCAN": {"distance_along_it_angstrom": [0.0, 0.48, 1.2, 1.76, 2.46, 3.09, 3.69], "uncorrected_energy_eV": [0.0, 0.07, 0.98, 2.23, 0.82, 0.44, 0.41], "lengths_angstrom": {"O84–H246": [2.4, 2.27, 1.82, 1.3, 0.97, 0.97, 0.98], "Si146–Si173": [2.98, 2.95, 2.75, 2.56, 2.39, 2.36, 2.36], "Si146–H246": [1.65, 1.62, 1.68, 2.08, 2.72, 3.15, 3.22], "Si173–H246": [1.56, 1.56, 1.62, 1.68, 2.13, 2.39, 2.41]}}}, "hydrogen's_vibrations_in_r²SCAN": {"moving_atoms_with_all_others_held": ["H246"], "harmonic_modes_per_cm": {"start": [837, 1133, 2064], "top": ["1423i", 664, 1767], "end": [399, 1135, 3466]}, "zero_point_energy_to_add_eV": {"barrier": {"H": -0.099, "D": -0.07}, "reverse_barrier": {"H": -0.159, "D": -0.113}, "reaction_energy": {"H": 0.06, "D": 0.042}}}, "rates": {"about": "Estimates as (kT/h) exp(−barrier/kT), with any zero-point term above, and with no entropy or tunnelling. They are for atoms that already lie as at that end, so the supply of a reactant isn't in them. A barrier under 0.15 eV has none, nor has a path with no top between its ends, or an end that is held or that lies over a dip. The isotope ratio is from the harmonic partition functions of the modes above. An error of 0.1 eV is a factor of 18 at 125 °C, and of 6 at 400 °C.", "forward at 125 °C": {"log10_per_second": {"HSE06": -13.9, "HISS": -16.8, "r²SCAN": -14.1}, "spread_in_decades": 2.9, "rate_over_that_with_D_for_every_moving_H": 2.3}, "forward at 400 °C": {"log10_per_second": {"HSE06": -2.7, "HISS": -4.5, "r²SCAN": -2.8}, "spread_in_decades": 1.8, "rate_over_that_with_D_for_every_moving_H": 1.8}, "reverse at 125 °C": {"log10_per_second": {"HSE06": -9.4, "HISS": -10.9, "r²SCAN": -8.1}, "spread_in_decades": 2.8, "rate_over_that_with_D_for_every_moving_H": 4.3}, "reverse at 400 °C": {"log10_per_second": {"HSE06": 0.0, "HISS": -0.9, "r²SCAN": 0.7}, "spread_in_decades": 1.6, "rate_over_that_with_D_for_every_moving_H": 2.5}}, "electrons_in_HSE06": {"gap of amorphous InGaZnO₄, eV": 2.62, "start": {"iao_charges": {"H246": -0.23, "Si173": 1.74, "Si146": 1.81, "O84": -0.91}, "localised orbitals over the valence edge of amorphous InGaZnO₄": [{"eV": 5.46, "spin": "both", "filling": 0.0, "largest_shares": {"H246": 0.17, "Si146": 0.13, "Si173": 0.1, "O236": 0.04}}]}, "top": {"iao_charges": {"H246": 0.26, "Si173": 1.5, "Si146": 1.54, "O84": -0.85}, "localised orbitals over the valence edge of amorphous InGaZnO₄": [{"eV": 4.52, "spin": "both", "filling": 0.0, "largest_shares": {"H246": 0.32, "Si173": 0.2, "Si146": 0.1, "O84": 0.09}}]}, "end": {"iao_charges": {"H246": 0.45, "Si173": 1.31, "Si146": 1.5, "O84": -0.74}}}, "ends_in_HSE06": {"start": [{"atom": "H246", "bonds_angstrom": {"Si173": 1.564, "Si146": 1.653}, "bond_angles_degrees": [135.4]}, {"atom": "Si173", "bonds_angstrom": {"H246": 1.564, "O77": 1.573, "O126": 1.58, "O84": 1.589}, "bond_angles_degrees": [98.9, 103.1, 107.3, 109.7, 114.7, 120.9]}, {"atom": "Si146", "bonds_angstrom": {"O193": 1.563, "O197": 1.57, "O236": 1.592, "H246": 1.653}, "bond_angles_degrees": [97.0, 97.1, 108.1, 115.5, 116.4, 117.8]}, {"atom": "O84", "bonds_angstrom": {"Si173": 1.589, "Si142": 1.649}, "bond_angles_degrees": [131.5]}], "end": [{"atom": "H246", "bonds_angstrom": {"O84": 0.973}}, {"atom": "Si173", "bonds_angstrom": {"O77": 1.595, "O126": 1.598, "O84": 1.807, "Si146": 2.362}, "bond_angles_degrees": [100.8, 102.9, 105.9, 106.3, 107.0, 132.1]}, {"atom": "Si146", "bonds_angstrom": {"O193": 1.597, "O197": 1.614, "O236": 1.628, "Si173": 2.362}, "bond_angles_degrees": [99.0, 109.3, 109.9, 110.9, 111.7, 115.8]}, {"atom": "O84", "bonds_angstrom": {"H246": 0.973, "Si142": 1.758, "Si173": 1.807}, "bond_angles_degrees": [113.5, 116.5, 129.7]}]}, "near_atoms_in_HSE06_angstrom": {"start": {"H246": [-1.04, 0.42, 0.59], "O84": [1.33, 0.45, 0.25], "Si173": [0.19, 1.35, 0.88], "Si146": [-2.26, 0.39, -0.52], "O193": [-2.24, -1.15, -0.79], "O197": [-1.85, 1.31, -1.72], "O77": [-0.24, 2.71, 0.21], "O126": [0.28, 1.54, 2.44], "Si142": [2.97, 0.48, 0.43], "O76": [-0.24, -2.4, -2.01], "O112": [0.59, 1.73, -2.63], "Si168": [-1.57, -2.59, -1.17], "O236": [-3.42, 0.91, 0.45], "O240": [-1.28, -3.29, 0.24], "Si161": [-0.91, 2.3, -2.67], "O93": [-2.4, 0.15, 2.7], "O238": [3.67, -0.18, -0.83], "O182": [2.22, -1.85, -2.29], "O110": [3.35, -0.3, 1.77], "O139": [3.32, 2.06, 0.59], "Si167": [0.91, -2.29, -3.15], "Si171": [3.38, -0.74, -2.34], "Si159": [-0.4, 4.14, -0.56], "Si166": [-3.77, 0.69, 2.04], "Si160": [1.29, 1.82, 3.69], "O190": [2.84, 0.49, -3.21], "O120": [2.74, 2.3, 3.11]}, "top, those over 0.1 Å from the start": {"H246": [0.0, 0.0, 0.0], "O84": [1.2, 0.41, 0.31], "Si173": [0.0, 1.41, 0.9], "Si146": [-1.97, 0.44, -0.42], "O193": [-2.1, -1.09, -0.77], "O77": [-0.17, 2.83, 0.26], "O126": [0.16, 1.54, 2.47], "O236": [-3.22, 0.93, 0.49], "O238": [3.57, -0.2, -0.85], "O139": [3.15, 2.04, 0.57]}, "end, those over 0.1 Å from the start": {"H246": [1.08, -0.43, -0.45], "O84": [1.3, 0.27, 0.19], "Si173": [-0.07, 1.27, 0.81], "Si146": [-2.0, 0.49, -0.32], "O193": [-2.05, -1.08, -0.6], "O77": [0.11, 2.74, 0.22], "O126": [0.3, 1.35, 2.36], "O76": [-0.18, -2.34, -1.93], "Si168": [-1.53, -2.53, -1.1], "O182": [2.22, -1.74, -2.27], "O139": [3.16, 2.05, 0.57], "Si159": [-0.26, 4.12, -0.55], "Si160": [1.23, 1.77, 3.63], "O190": [2.92, 0.55, -3.23]}}, "other_routes_in_r²SCAN": ["Its top lies 0.13 eV over the given one's."], "run_times": ["r²SCAN relaxation in our DFT code (245 atoms): 102 s on 16 vCPUs (AMD EPYC).", "r²SCAN single point with a search for lower states in our DFT code, 4 runs (245 atoms): 126 to 288 s each on 16 vCPUs (AMD EPYC, Intel Xeon).", "sketches of the reaction's routes from a model of springs: 5 s on 2 vCPUs (AMD EPYC).", "searches for saddles and their ends with a learned potential, and not DFT (245 atoms): 21 s on one shared H100.", "r²SCAN single point in our DFT code, 4 runs (245 atoms): 44 to 106 s each on 16 vCPUs (AMD EPYC, Intel Xeon).", "r²SCAN relaxation of a reaction's end in our DFT code, 8 runs (245 atoms): 92 to 297 s each on 16 vCPUs (AMD EPYC, Intel Xeon).", "r²SCAN elastic band in our DFT code, 2 runs (245 atoms): 1,504 to 2,752 s each on 16 vCPUs (Intel Xeon).", "HSE06 relaxation in our DFT code (245 atoms): 22 s on one H200.", "HSE06 single point with a search for lower states in our DFT code, 4 runs (245 atoms): 33 to 39 s each on one H200.", "HSE06 relaxation of a reaction's end in our DFT code, 2 runs (245 atoms): 15 to 17 s each on one H200.", "HSE06 elastic band in our DFT code (245 atoms): 96 s on one H200.", "HISS single point with a search for lower states in our DFT code, 4 runs (245 atoms): 49 to 62 s each on one H200.", "r²SCAN displacements of hydrogen in our DFT code, 3 runs (245 atoms): 287 to 407 s each on 16 vCPUs (Intel Xeon)."]}